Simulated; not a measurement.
{"formula": "Ga4SnO7", "space_group": "Pmn2_1", "property": "point defect", "of": {"defect": "F on O's site", "site": ["O", "4b", 0.1425, 0.1784, 0.651]}, "method": {"name": "HSE06 supercell at one k-point, with the atoms held where r²SCAN left them after a search in PBEsol, and corrected for its size", "program": "VASP 6.6.1, with our DFT code for the band gap and the permittivities, and pydefect 0.10.1 for the correction"}, "notes": ["VASP then ran HSE06 on four of the defect's structures and on the perfect cell, with the atoms held. Those are the states that were stable in r²SCAN or might become so, and the hybrid hasn't tested any other charge. The valence-band top is the perfect cell's highest level, moved by r²SCAN's step from its k-point to the true top, and the gap of 3.9 eV is HSE06's by our DFT code. These values leave out spin–orbit coupling, which hardly changes the ground state's gap.", "Only the nearest neighbours are listed, so longer bonds may be left out.", "The remaining notes are on the crystal's structure and ground state.", "The gap in r²SCAN is typically 20 to 30% too narrow, by our tests."], "caution": "Some of these results are doubtful; see the notes after them.", "structure": {"cell": {"a": 12.953, "b": 5.329, "c": 5.065}, "sites": [["Ga", "4b", 0.1195, 0.1704, 0], ["Ga", "4b", 0.2441, 0.681, 0.0185], ["Sn", "2a", 0, 0.6689, 0.3467], ["O", "2a", 0, 0.329, 0.1061], ["O", "4b", 0.1188, 0.8344, 0.0965], ["O", "4b", 0.1425, 0.1784, 0.651], ["O", "4b", 0.2253, 0.3591, 0.1608]], "relaxed_in": "r²SCAN", "starting_structure": "a calculated one from the Alexandria database"}, "values": {"host_band_gap_eV": 3.9, "stable_charges": [1, -1], "transition_levels": [{"charges": "+1/-1", "above_valence_band_eV": 2.73, "below_conduction_band_eV": 1.18}]}, "ground_state": {"method": "r²SCAN", "program": "our DFT code", "energy_above_hull_meV_per_atom": 95, "magnetic_order": "none"}, "notes_on_the_results": {"notes": ["Charges from +1 to −1 were calculated, in a supercell of 96 atoms whose images lie 10.7 Å apart. There, at one mean-value k-point, away from Γ, VASP relaxed 14 defect structures with PBEsol, and then, with r²SCAN, the best at each charge that the defect held. A relaxation stops, often at its first step in the second functional, once it is predicted to gain under 4 meV more in the first or 8 meV in the second, and that gain is counted. One that runs out of steps may have up to 50 meV left. The size correction (after Kumagai and Oba) uses a static permittivity of 6.7 to 10.3 by axis. Of three sites it is on the one that is lowest at a charge of +1, by 0.45 and 1.31 eV in PBEsol. Its other charges were started only there, and on another site its levels may differ. Of the four sites that O has, only three were calculated.", "As the Fermi level rises through the gap, the defect's charge goes from +1 to −1. (+1/−1) lies 2.73 eV above the valence-band top and 1.18 eV below the conduction-band bottom. It takes more than one electron at once (negative U), and there the charge 0 lies 0.82 eV higher.", "Counting from the valence-band top, the study from r²SCAN's energies, in the same gap, has (+1/−1) at 2.59 eV.", "At a charge of +1, it has 1 Ga at 1.83 Å, where O had 2 Ga at 1.79 Å (of which 1 Ga is now 2.30 Å away), and lies 0.6 Å off the site, and one Ga atom has moved 1.0 Å away from the defect's site. At a charge of −1, it has 2 Ga at 1.97 to 2.14 Å, where O had 2 Ga at 1.79 Å (of which 1 Ga is now 3.30 Å away), and lies 1.8 Å off the site.", "HSE06 often makes so wide a gap too narrow, by a few tenths of an eV or, in the widest, by over 2 eV, so levels may lie further from one edge or both than is given, and one just inside the true gap may be missed."], "on_the_method": {"known_error": "Twenty donors' levels were 0.13 eV from measured ones on average, but the eight deeper than 0.1 eV were 0.3 off and the worst 1.2."}}, "run_times": {"this_property": ["Our DFT code, r²SCAN single point (24 atoms, 36 k-points): 19 s on 4 vCPUs (AMD EPYC).", "Our DFT code, HSE06 single point with band energies (24 atoms, 18 k-points, bands at 1 k-point): 94 s on 16 vCPUs (AMD EPYC).", "Our DFT code, r²SCAN single point with band energies (24 atoms, 64 k-points, bands at 4 k-points): 26 s on 4 vCPUs (AMD EPYC).", "Our DFT code, r²SCAN DFPT Γ-point phonons, permittivity and Born charges with their ground state (24 atoms, 36 k-points, further k-points of its own for the field's response): 2.2 min on 16 vCPUs (AMD EPYC).", "pydefect, finite-size charge corrections, 18 runs: 2 to 4 s each on 4 vCPUs, summing to 41 s.", "Its runs, timed or not, include those on the perfect crystal, and the semilocal search for the defect's structures."]}}